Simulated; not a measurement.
{"property": "adsorption energy", "adsorbate": "SiMe3(OH)", "adsorbate_name": "hydroxytrimethylsilane", "adsorbate_formula": "C3H10OSi", "surface": "bare TiN(100)", "series": ["Adsorption of trimethylsilyl compounds, Me3SiX, on bare TiN(100), changing the group X", "Adsorption of SiMe3(OH) on the metals, nitrides and oxides that meet in selective deposition, changing the surface"], "definition": "The energy of the slab with one adsorbate, less those of the relaxed clean slab and the free adsorbate, so that a negative one means binding. It has no zero-point, thermal or spin–orbit term.", "method": "Plane-wave PAW DFT, with a dipole correction and Gaussian smearing of 0.2 eV, extrapolated to none. r²SCAN+rVV10 relaxed the slabs at a cutoff of 570 eV with a shifted 2×2 mesh, and their energies are single points with a Γ-centred 3×3 mesh. rev-vdW-DF2 and vdW-DF2 each relaxed the lowest structure and its references again, with no search of its own (so a looser form may be lower in it) and with the slab scaled to its own lattice, at 510 eV (570 for vdW-DF2). The free adsorbate is in a box, at Γ with 0.01 eV of smearing, relaxed from a conformer that the learned potential OrbMol chose. The DFT code's cutoffs are the middle of a smooth edge, and its single points have its search for lower electronic states. The slab's runs have no spin.", "slab": "The slab was cut from the bulk crystal, with 4 atomic layers. The lowest 2 are held at the bulk's places. Its cell has 52 Ti and 52 N, and one adsorbate on one side, which is 0.86 per nm².", "search": "The learned potential PET-MAD with D3 and another learned potential proposed poses from 240 starts and 48 further moves. DFT took a few steps in 10 trials, and went on to relax 4. The search was for the whole molecule, and didn't look for its reactions, whose products may lie much lower. Starts were put in contact, so a barrier may lie between the gas and a structure here.", "known_errors": "Against 5 measured energies of small molecules on RuO₂, IrO₂ and TiN, r²SCAN+rVV10 failed our check. It missed them by 0.47 eV on average (41% of their mean), mostly binding too strongly. The other methods' errors in the energies were 31% in rev-vdW-DF2, 17% in vdW-DF2 and 36% in RPBE. None of those adsorbates had Si. Against the RPA on its own structures, on Cu, Ru, Mo and TiN, r²SCAN+rVV10 bound molecules more strongly by 0.42 eV on average (44%, in 38 cases), and atoms and radicals by 0.45 eV (12%, in 17). rev-vdW-DF2 did so by 21% and 13%. In 70 random cases, two searches that were at least as thorough as this one differed by over 0.05 eV in five (by up to 1.2 eV, or about 50%), and in a sixth only one of them found a minimum with the molecule whole. So a lower structure is missed in a few per cent or more. In 25 cases, 1.3 to 2 times the area moved the energy by 0.02 eV on average (1%), and 0.19 at most. On ten metallic faces two more held layers moved CO's and O's energies by 0.06 eV on average (2%), and by 0.13 at most. ", "adsorption_energy_eV": {"r²SCAN+rVV10": -1.06, "rev-vdW-DF2": -0.9, "vdW-DF2": -0.84}, "agreement": "The 3 functionals agree on the sign. They span 0.22 eV, or 21% of r²SCAN+rVV10's value.", "log10_of_the_desorption_rate_per_s": {"about": "Only an estimate, which takes the binding energy for the barrier. Its prefactor of 1e16 per second is assumed, and could be off by two or three powers of ten. Each 0.1 eV of error in the energy is about another, and r²SCAN+rVV10 mostly binds too strongly, so the true rate is probably higher, and may lie outside the range. A reaction may come first.", "150 °C": {"r²SCAN+rVV10": 3, "range_over_the_functionals": [3, 6]}, "300 °C": {"r²SCAN+rVV10": 7, "range_over_the_functionals": [7, 9]}}, "in_r²SCAN+rVV10": {"geometry": {"about": "A bond here is a distance within 0.4 Å of the sum of two covalent radii, or 0.3 Å with H.", "binding": "Its O is bonded to 1 Ti of the surface.", "bonds_to_the_surface": {"adsorbate O (which had bonds to 1 H and 1 Si) to surface Ti (which had 5 N among its neighbours)": {"ang": [2.23], "bond_index_ICOBI": [0.23]}}, "height_of_its_lowest_O_over_the_outermost_N_and_Ti_ang": 2.22, "its_most_changed_bonds_free_and_adsorbed_ang": {"Si–O": [[1.657, 1.68]]}, "angles_free_and_adsorbed_deg": {"at its bonded O": [[117.7], [119.5]]}, "largest_move_in_the_slab_but_for_H_ang": {"Ti": 0.07}, "shortest_distance_to_its_periodic_images_ang": 6.27}, "parts_of_the_energy_eV": {"straining_the_slab": 0.05, "straining_the_adsorbate": 0.07, "between_its_periodic_images_without_the_slab": 0.0, "joining_the_two_in_those_shapes": -1.18}, "rVV10's_term_within_the_whole_eV": -0.43, "bader_charges_e": {"net_on_the_adsorbate's_atoms": -0.04, "at_its_closest_bonds_before_and_after": {"adsorbate O (which had bonds to 1 H and 1 Si)": [-1.43, -1.46], "surface Ti (which had 5 N among its neighbours)": [1.84, 1.9]}}, "dipole_of_the_free_adsorbate_debye": 1.27, "work_function_clean_and_covered_eV": [2.78, 2.13], "d_band_centre_of_the_clean_site_from_the_fermi_level_eV": {"Ti": 0.83}, "other_relaxed_structures": [{"binding": "Its O is bonded to 1 Ti of the surface. It donates 1 hydrogen bond.", "closest_bonds": ["adsorbate O (which had bonds to 1 H and 1 Si) to surface Ti (which had 5 N among its neighbours), 2.27 Å"], "energy_from_the_same_zero_eV": -1.05}], "structure": {"about": "In Å, from the slab's nearest atom, with z along the outward normal.", "cell_ang": [[10.77, 0.0, 0.0], [0.0, 10.77, 0.0], [0.0, 0.0, 27.0]], "adsorbate": ["Si 0.40 -0.96 3.44", "C -0.85 -2.34 3.43", "H -0.74 -2.98 4.31", "H -0.73 -2.98 2.56", "H -1.87 -1.94 3.43", "C 0.34 0.01 5.03", "H 1.05 0.84 5.02", "H 0.59 -0.62 5.89", "H -0.66 0.42 5.21", "C 2.13 -1.59 3.13", "H 2.57 -2.00 4.04", "H 2.14 -2.40 2.39", "H 2.78 -0.78 2.78", "O -0.04 0.11 2.22", "H -0.06 1.05 2.41"], "nearest_atoms_of_the_slab": ["Ti 0.00 0.00 0.00", "N -0.41 2.09 0.10", "Ti 2.49 -1.64 -0.07", "N 2.90 -3.72 0.08", "Ti -1.66 -2.48 -0.07", "N 0.42 -2.07 0.08", "N -1.24 -4.55 0.09", "N -2.08 -0.41 0.06", "N 2.09 0.43 0.06", "N 4.56 -1.23 0.08", "Ti 0.83 -4.13 -0.08", "Ti 1.67 2.50 -0.08", "Ti -2.49 1.67 -0.07", "Ti 4.15 0.84 -0.08", "Ti 4.98 -3.30 -0.07", "N -3.73 -2.89 0.08"]}}, "as_the_other_functionals_relaxed_it": {"rev-vdW-DF2": {"lattice_longer_by_percent": 0.1, "bond_from_its_O_to_Ti_ang": 2.24}, "vdW-DF2": {"lattice_longer_by_percent": 2.5, "bond_from_its_O_to_Ti_ang": 2.31}}, "orbital_levels_from_the_vacuum_eV": {"about": "An empty level within 1.2 eV of the vacuum is left out.", "r²SCAN+rVV10": {"free_adsorbate": {"highest_filled": -6.87}}}, "runs_below": "They are those on the slab with its adsorbate, and any that ran out of memory. The references' had like inputs, and are left out with their warnings. The first steps were stopped after six on purpose, which the DFT code can call a failure.", "run_times": ["relaxations with a learned potential, and not DFT (119 atoms): 34 s on one shared H100.", "search for poses with the learned potential PET-MAD-S 1.6.0 and D3 (119 atoms): 826 s on 16 vCPUs (Intel Xeon).", "r²SCAN+rVV10 first steps from several poses in the DFT code, 3 runs (119 atoms): 527 to 920 s each on 8 vCPUs (AMD EPYC).", "r²SCAN+rVV10 relaxation, 4 runs (119 atoms): 89 to 858 s each on 8 vCPUs (AMD EPYC, Intel Xeon).", "r²SCAN+rVV10 single point, 3 runs (119 atoms): 360 to 642 s each on 16 vCPUs (AMD EPYC, Intel Xeon).", "run in the DFT code that needed more memory: 362 s on 8 vCPUs (AMD EPYC).", "rev-vdW-DF2 relaxation (119 atoms): 546 s on 8 vCPUs (AMD EPYC).", "rev-vdW-DF2 single point (119 atoms): 65 s on 16 vCPUs (AMD EPYC).", "vdW-DF2 relaxation (119 atoms): 505 s on 8 vCPUs (AMD EPYC).", "vdW-DF2 single point (119 atoms): 87 s on 16 vCPUs (AMD EPYC)."]}